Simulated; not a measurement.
{"formula": "ZrAgZn", "space_group": "C2/m", "property": "optical response and colour of a metal", "method": {"name": "r²SCAN", "program": "dft", "known_error": "In our tests on 21 metals, its reflectance near 633 nm missed the measured one by 4 percentage points in the median, but by 19 to 28 in copper, TiN and AuAl₂, and in an earlier test by 38 in VN."}, "notes": ["The spectrum is that of independent particles, without local fields or spin–orbit coupling. The free electrons' damping isn't calculated, but taken as 0.1 eV. The transitions between bands are smeared by 0.1 eV, and their lifetimes, which would smooth peaks and dips, are left out.", "A reflectance is a flat surface's at normal incidence, and the colour is that of its mirror reflection in daylight. They and ε are means over polarisations. The film is free-standing and has that mean ε, and the sunlight is AM1.5G. The sphere is far smaller than the wavelength, and a value for a range is a mean over photon energy.", "r²SCAN puts the filled d bands of Ag too high, so any transitions from them begin too low, in a true metal by some tenths of an eV.", "The lowest plasmon is taken as the first energy at which ε₁ rises through zero with an ε₂ under 2, or under 5 if that zero is sharp. The strongest peak of energy loss can lie far higher. Over 8 eV ε₁ often grazes zero, so the plasmon can be many eV wide, and another zero could have counted. Its energy hasn't been tested against measurement."], "structure": {"cell": {"a": 10.819, "b": 3.284, "c": 7.521, "beta": 125.39}, "sites": [["Zr", "4i", 0.099, 0, 0.334], ["Ag", "4i", 0.3474, 0, 0.9547], ["Zn", "4i", 0.3677, 0, 0.3327]], "relaxed_in": "r²SCAN", "starting_structure": "a calculated one from the Alexandria database"}, "values": {"unscreened_plasma_energy_of_free_electrons_eV": 3.71, "least_unscreened_plasma_energy_over_polarisations_eV": 3.28, "polarisation_of_plasmon_and_onset": "in the direction in which the crystal conducts best", "lowest_plasmon_eV": 13.07, "interband_onset_eV": null, "reflectance_percent": {"450 nm": 53, "550 nm": 55, "633 nm": 57, "650 nm": 58}, "permittivity_at_633_nm": {"ε1": -3.5, "ε2": 20}, "interband_ε2": {"0.5 eV": 61, "0.75 eV": 43, "1 eV": 29, "1.25 eV": 26, "1.5 eV": 26, "2 eV": 19, "3 eV": 12, "5 eV": 7.2}, "plasmonic_quality_−ε1/ε2_at_633_nm": 0.18, "colour_CIELAB": {"L*": 79, "a*": 0, "b*": 2, "C*": 2}, "sunlight_absorbed_by_an_opaque_piece_percent": 41, "daylight_through_a_10_nm_film_percent": 25, "width_of_hyperbolic_range_eV": 0.0, "absorption_of_a_small_sphere_in_water_um2_per_um3": {"400 to 700 nm": 17, "700 to 1350 nm": 5.3}, "mean_interband_ε2_from_800_to_2500_nm": 35}, "ground_state": {"method": "r²SCAN", "program": "dft", "energy_above_hull_meV_per_atom": 68, "magnetic_order": "none"}, "notes_on_the_results": {"notes": ["The free electrons' plasma energy is 3.71 eV (4.0 along b, 3.8 nearly perpendicular to the bc plane and 3.3 at 5° from c). The plasmon is given for light polarised in the direction in which the crystal conducts best. That polarisation's ε₁ first rises through zero at 3.94 eV, but with an ε₂ of 7.2 that is too damped to count as a plasmon. The lowest zero that is sharp, or has little loss, is the plasmon at 13.07 eV.", "Up to 8 eV, the mean ε₂ of the transitions between bands has a local peak of 9.3 at 4.3 eV. For light polarised in the direction in which the crystal conducts best, the ε₂ of the transitions between bands is already over 1 at 0.3 eV, the lowest energy that is looked at, so no onset is given. A clear window, in which it stays under 1 just above the plasmon, is looked for only where the plasmon lies under 5 eV.", "At 633 nm, by axis, ε is −7.0 + 22i along b, −6.7 + 19i perpendicular to the bc plane and 3.2 + 18i along c. Depending on the polarisation, the reflectance runs from 49 to 62%, a contrast of 13 points.", "Between 0.5 and 5 eV, a small sphere of it in water absorbs with its most prominent peak at 3.52 eV, where its cross-section for each volume is 47 μm² per μm³ and ε is −2.3 + 6.6i for the polarisation that absorbs most. By 5 eV that cross-section has risen further, to 66. The sphere's plasmon needs ε₁ near −3.5 and a small ε₂.", "From 3.40 eV to 5.44 eV, ε₁ is negative for one polarisation and positive for another, and that is the widest of several such stretches. But to count as hyperbolic it has to be larger in size than ε₂ in both, and no such range is 0.05 eV wide. Within that stretch it comes nearest at 3.63 eV, where ε is −1.2 + 6.7i along b and 1.2 + 7.5i at 19° from a.", "The remaining notes are on the crystal's structure and ground state.", "Another structure of this formula, one from Alexandria in space group P6_3/mmc, lies 27 meV per atom below the crystal."]}, "run_times": {"this_property": ["r²SCAN single point with independent-particle optics (6 atoms, 540 k-points, 88 bands, k·p interpolation between the k-points): 2.1 min on 4 vCPUs (Intel Xeon)."]}}